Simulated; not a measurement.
{"formula": "BaPb2BrF5", "space_group": "P4/nmm", "property": "band gap", "method": {"name": "HSE06, without phonons or spin–orbit coupling, but for the values that name the coupling", "program": "dft", "known_error": "In our tests on ten halides of Tl or Pb, HSE06 without spin–orbit coupling missed the measured gap by 0.3 eV on average, either way."}, "notes": ["The change that spin–orbit coupling makes to the gap is from HSE06 made self-consistent with it.", "In our tests on five halides of Tl or Pb, HSE06's gap with the coupling was 0.4 to 1.0 eV narrower than the measured one."], "structure": {"origin_choice": 2, "cell": {"a": 5.954, "c": 9.731}, "sites": [["Ba", "2a", 0.75, 0.25, 0], ["Pb", "2c", 0.25, 0.25, 0.2752], ["Pb", "2c", 0.25, 0.25, 0.6795], ["Br", "2b", 0.75, 0.25, 0.5], ["F", "2c", 0.25, 0.25, 0.0387], ["F", "8j", 0.0156, 0.0156, 0.8137]], "relaxed_in": "r²SCAN", "starting_structure": "a calculated one from the Materials Project"}, "values": {"band_gap_eV": 4.33, "gap_type": "indirect", "valence_top_at": "A", "conduction_bottom_at": "Γ", "least_direct_gap_eV": 4.49, "least_direct_gap_at": "Γ", "band_gap_with_spin_orbit_eV": 4.0, "least_direct_gap_with_spin_orbit_eV": 4.15}, "ground_state": {"method": "r²SCAN", "program": "dft", "energy_above_hull_meV_per_atom": 0, "band_gap_eV": 3.81, "band_gap_with_spin_orbit_eV": 3.46, "magnetic_order": "none"}, "run_times": {"this_property": ["HSE06 single point with band energies, 2 runs (18 atoms, 18 k-points): 22 s (bands at 1 k-point) and 25 s (bands at 4 k-points) on 16 vCPUs (AMD EPYC).", "HSE06+SOC single point with band energies (18 atoms, 18 k-points, bands at 1 k-point): 92 s on 32 vCPUs (AMD EPYC).", "Together these used 62 vCPU-minutes."]}}